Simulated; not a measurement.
{"material": "amorphous Fe₇₈B₁₃Co₉", "nominal_atomic_percent": {"B": 13.0, "Co": 9.0, "Fe": 78.0}, "how_its_cells_were_made": "The learned potential PET-OMat-S 1.0 cooled 4 melts of about 100 atoms (starting temperature 2700 to 3400 K) at 74 to 93 K/ps, with its pressure corrected to DFT's, to 45% of their starting temperature, and then to 300 K in a few ps. VASP, in r²SCAN at one k-point, with collinear spin from a ferromagnetic start, then relaxed each glass's atoms and volume at 0 K. So fast a quench leaves more disorder than a real glass has, and the composition may really crystallise or unmix.", "cell": "Number 4 of 4. One cell's values scatter about the glass's.", "atoms_in_the_cell": {"B": 13, "Co": 9, "Fe": 78}, "structure": {"method": "A learned potential's quench, relaxed in r²SCAN by VASP.", "cubic_cell_side_angstrom": 10.33, "positions_angstrom": {"B": [[5.51, 0.59, 6.65], [4.26, 3.42, 7.97], [0.07, 9.58, 1.3], [6.96, 7.72, 4.44], [4.25, 7.87, 7.25], [5.61, 6.64, 4.25], [2.59, 0.96, 0.59], [0.82, 9.93, 7.37], [6.43, 0.28, 9.83], [9.64, 1.3, 9.38], [1.36, 5.59, 0.58], [9.04, 3.39, 4.73], [3.78, 4.25, 3.25]], "Co": [[0.73, 5.16, 7.11], [3.79, 0.89, 7.82], [3.36, 0.61, 4.28], [8.7, 3.63, 6.69], [2.03, 4.58, 2.31], [8.7, 7.6, 5.39], [2.74, 8.58, 3.41], [4.49, 8.36, 1.43], [0.66, 1.04, 4.55]], "Fe": [[8.0, 0.11, 8.41], [4.04, 6.32, 2.94], [2.06, 1.01, 6.37], [7.34, 1.86, 2.58], [2.72, 2.85, 4.5], [4.02, 0.23, 2.1], [1.63, 0.27, 2.57], [9.56, 9.71, 5.94], [0.69, 7.13, 5.24], [2.88, 4.98, 9.28], [6.39, 4.23, 7.14], [4.33, 10.23, 10.02], [6.03, 4.95, 2.86], [0.33, 2.95, 3.06], [6.61, 6.62, 8.68], [6.97, 3.9, 0.93], [6.34, 10.05, 1.77], [6.03, 7.16, 6.27], [8.62, 1.4, 4.75], [7.86, 9.41, 3.69], [6.49, 7.45, 2.38], [2.39, 6.83, 7.23], [1.56, 0.91, 9.0], [9.93, 5.18, 4.67], [7.99, 8.27, 7.55], [7.86, 2.43, 9.02], [8.73, 5.95, 7.19], [0.62, 3.17, 5.8], [2.61, 9.17, 8.11], [6.79, 3.18, 4.81], [0.08, 8.85, 3.42], [7.92, 6.12, 0.95], [8.31, 4.07, 2.99], [5.02, 2.57, 3.2], [5.62, 9.32, 8.08], [10.19, 3.26, 8.6], [8.03, 4.77, 9.2], [7.28, 1.63, 6.66], [5.93, 0.79, 4.46], [5.16, 8.77, 3.88], [3.62, 7.11, 5.26], [1.28, 6.68, 2.9], [4.11, 7.72, 9.38], [4.21, 9.51, 5.96], [4.59, 5.82, 7.72], [8.53, 8.66, 1.47], [7.44, 5.53, 4.97], [9.15, 2.84, 0.8], [8.9, 7.43, 9.49], [1.4, 3.39, 0.24], [8.32, 0.48, 0.48], [5.7, 1.78, 8.48], [5.54, 4.09, 9.43], [0.51, 1.2, 0.74], [1.5, 7.23, 9.38], [10.27, 5.43, 9.45], [6.6, 8.47, 10.23], [1.76, 9.16, 5.53], [8.93, 6.83, 3.14], [6.91, 9.51, 5.88], [10.27, 9.47, 9.39], [4.83, 4.79, 4.99], [2.15, 2.9, 7.86], [2.84, 2.4, 2.08], [10.04, 5.01, 1.68], [3.11, 4.48, 6.56], [2.1, 5.13, 4.6], [9.46, 0.68, 2.62], [4.21, 4.18, 1.16], [4.62, 2.4, 6.05], [2.89, 6.76, 0.97], [2.12, 9.22, 0.51], [0.18, 7.44, 1.01], [0.17, 7.93, 7.45], [9.9, 1.32, 7.27], [5.39, 6.15, 0.48], [3.6, 2.43, 9.79], [5.66, 1.93, 0.73]]}}, "density": {"method": "The volume that VASP's r²SCAN gave after the learned potential's quench.", "known_error": "Against 31 measured amorphous metals it was 3% high on average, and its root-mean-square error in a change was 9%.", "g_per_cm3": 7.57}}